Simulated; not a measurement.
{"formula": "CuNi2O4", "space_group": "Fd-3m", "property": "magnetic ordering temperature, exchange couplings and magnons", "method": {"name": "r²SCAN linear response, with a classical Monte Carlo", "program": "The DFT code and UppASD 6.0.2"}, "notes": ["The spins are turned slightly, with all the electrons free to relax, and the energy is mapped on E = −Σ J e·e over pairs of unit vectors, so a positive J favours parallel spins.", "The response leaves out the U with which the crystal was relaxed.", "The Curie–Weiss temperature is much rougher than an ordering temperature, and can have the wrong sign where couplings compete.", "A coupling's neighbours are the number of such pairs that an atom of its first site has, on average.", "The remaining notes are on the crystal's structure and ground state.", "r²SCAN binds monovalent Cu in oxides too weakly against divalent Cu and the metal, by about 0.1 eV for each Cu atom in our test against measurement. So it makes Cu₂O unstable against CuO and Cu, though the real one is stable.", "r²SCAN+U can choose the wrong magnetic order, or give one to a crystal that really has none."], "caution": "Some of these results are doubtful; see the notes after them.", "structure": {"origin_choice": 2, "cell": {"a": 8.162}, "sites": [["Cu", "8a", 0.125, 0.125, 0.125], ["Ni", "16d", 0.5, 0.5, 0.5], ["O", "32e", 0.2602, 0.2602, 0.2602]], "relaxed_in": "r²SCAN+U (U = 2.4 eV on Ni)", "starting_structure": "a calculated one from the Materials Project"}, "values": {"curie_temperature_K": 480, "mean_field_temperature_K": 617, "curie_weiss_temperature_K": -709, "model_keeps_the_order": true, "magnon_bandwidth_meV": 651, "spin_wave_stiffness_meV_Å2": 2030, "exchange_stiffness_pJ_per_m": 12, "mean_spins_with_what_they_induce_μB": {"Cu": 0.68, "Ni": 0.84}, "chief_couplings": [{"pair": "Ni–Ni", "distance_Å": 2.89, "neighbours": 6, "spins": "parallel", "J_meV": -3.6}, {"pair": "Ni–Ni", "distance_Å": 5.0, "neighbours": 12, "spins": "parallel", "J_meV": -2.6}, {"pair": "Ni–Ni", "distance_Å": 5.77, "neighbours": 6, "spins": "parallel", "J_meV": 3.1}, {"pair": "Ni–Ni", "distance_Å": 5.77, "neighbours": 6, "spins": "parallel", "J_meV": 2.3}, {"pair": "Cu–Ni", "distance_Å": 3.38, "neighbours": 12, "spins": "opposed", "J_meV": -20.9}, {"pair": "Cu–Ni", "distance_Å": 5.3, "neighbours": 4, "spins": "opposed", "J_meV": -1.2}, {"pair": "Cu–Ni", "distance_Å": 5.3, "neighbours": 12, "spins": "opposed", "J_meV": -0.6}, {"pair": "Cu–Cu", "distance_Å": 3.53, "neighbours": 4, "spins": "parallel", "J_meV": -3.6}]}, "ground_state": {"method": "r²SCAN+U", "program": "dft", "energy_above_hull_meV_per_atom": 28, "magnetic_order": "ferrimagnetic"}, "notes_on_the_results": {"notes": ["An oxide or a halide without a gap is often a false metal, whose couplings can be far from the real crystal's.", "In this calculation it is a metal.", "All of one atom's couplings add up to: Cu +226, Ni +115 meV. In such a sum each counts as positive where it favours this order. The model fades them out between 12 and 24 Å, and each sum is of the faded ones, though the chief couplings are given whole. In the model, parallel spins lie 176 meV per spin above this order, with the structure held.", "In the model this order is stable against every small turn, so no spiral, canting or other order lies lower.", "Moments this small change their size as they turn, which the model leaves out, so the temperatures may be wrong by a factor of two or more. In a ferrimagnet the Curie–Weiss temperature describes only the susceptibility far above the transition, and says little about the transition itself.", "The magnons are from linear spin-wave theory without anisotropy. The higher magnons would be broadened by the electrons' spin flips. The model holds these small moments at a fixed size, so its magnons may be far off.", "The response is on a k-mesh of 729 points, with a smearing of 0.1 eV.", "A metal's distant couplings converge slowly. In our test on 142 metals of up to 16 atoms, by the force theorem, a k-mesh 1.5 times as fine, with the couplings faded out by 36 Å, changed the mean-field temperature by a median 1%. It changed those stiffnesses and magnon speeds that we would give as values by a median 3%, and one in ten by over 14%, and it reversed the order's stability against small turns in 9 of the metals.", "The remaining notes are on the crystal's structure and ground state.", "The crystal comes out as a metal with its U, which suits insulators: a U favours moments, and an order of charges or orbitals that would open a gap can be missed."]}, "run_times": {"this_property": ["r²SCAN single point (14 atoms, 5×5×5 k-mesh, spin-polarised, light settings): 10 s on 4 vCPUs (AMD EPYC).", "r²SCAN single point with exchange couplings (14 atoms, 9×9×9 k-mesh, spin-polarised): 6.9 min on 8 vCPUs (Intel Xeon).", "UppASD, classical Heisenberg Monte Carlo temperature scan with the model's ground state and spin waves (6 spins and 7,736 couplings per cell, supercells of some thousands of spins): 4.8 min on 4 vCPUs (AMD EPYC).", "Together these used 75 vCPU-minutes."]}}